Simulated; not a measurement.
{"title": "HI breaking the Si–Si back bond of (*Si)₂SiI₂, on Si(100)-(2×1), with one H on each dimer atom (after 1 HI)", "sort": "cleavage of a back bond", "process": "chemical etching, by neutral molecules or atoms in a vacuum, with no ions, light or solvent", "equation": "(*Si)₂SiI₂ + HI(g) → (*Si)SiI₃ + *SiH", "notation": "A star marks an atom that is bound to the rest of the solid, a dot a dangling bond, and (g) one molecule or atom in the gas.", "surface": "Si(100)-(2×1), with one H on each dimer atom. On the reacting Si atom, I took the place of H. The surface had already been through (*Si)₂(*SiH)SiI + HI(g) → (*Si)₂SiI₂ + *SiH₂. Each earlier step gave the lowest such product that a search found, whatever its barrier.", "molecules": ["HI, hydrogen iodide"], "series": [{"series": "A molecule breaks one of a surface atom's bonds (the proton's relay: none; the surface: Si(100)-(2×1), with one H on each dimer atom; the site: 1; the bond: to *Si (a back bond); the atom's end groups: I₂; the atom's bonds to the solid: 2; the earlier steps: 1 × HI)", "what_changes": "the etchant", "here": "HI"}, {"series": "A molecule breaks one of a surface atom's bonds (the etchant: HI; the proton's relay: none; the atom's end groups: I₂; the atom's bonds to the solid: 2; the earlier steps: 1 × HI; the kind of bond: one to the solid)", "what_changes": "the surface and its site, and where an atom has unlike bonds the one that breaks", "here": "Si(100)-(2×1), with one H on each dimer atom; site 1; (*Si)₂SiI₂; bond to *Si (a back bond)"}, {"series": "A molecule breaks one of a surface atom's bonds (the etchant: HI; the proton's relay: none; the surface: Si(100)-(2×1), with one H on each dimer atom; the site: 1; the atom's end groups at first: I; the kind of bond: one to the solid; the earlier steps' gas: HI)", "what_changes": "the number of earlier steps on that atom, and where an atom has unlike bonds the one that breaks", "here": "1, (*Si)₂SiI₂, bond to *Si (a back bond)"}, {"series": "A molecule breaks one of a surface atom's bonds (the etchant: HX; the proton's relay: none; the surface: Si(100)-(2×1), with one H on each dimer atom; the site: 1; the bond: to *Si (a back bond); the atom's end groups: X₂; the atom's bonds to the solid: 2; the earlier steps: 1 × HX)", "what_changes": "the halogen X", "here": "I"}], "method": {"slab": "The slab was cut from the bulk crystal, with 7 atomic layers and an H-capped back. The lowest 2 layers and their H are held. For this record DFT relaxed all but the 32 held atoms of the slab's 82 (Si₅₆H₂₄I₂), in a periodic cell of 10.87 by 10.87 Å at 90° (1.18 nm²) that is 27.5 Å high. The cell's sides and the held atoms' places were set beforehand, with our DFT code, another plane-wave PAW code.", "dft": "Plane-wave PAW DFT in VASP 6.6.1, with a cutoff of 500 eV, a 2×2 mesh of k-points shifted from Γ by 0.5 and 0.5 of a step, Gaussian smearing of 0.01 eV and a dipole correction. Each gas is one molecule in a box, at the same cutoff. The PAW datasets are VASP's H_GW, I and Si, whose projectors are applied in real space on slabs. Structures were converged on r²SCAN+rVV10's own forces, to 0.03 eV/Å unless a doubt says otherwise, by our optimiser, in which a learned potential only chooses the next point. Each energy is then a single point from a fresh start, with its total moment held at a whole number. Where a closed shell on a slab had orbitals that polarise easily, or a narrow gap, a start with opposed moments was tried too, and a triplet if that won, if the gap was narrow or, in r²SCAN+rVV10, if one atom had filled and empty levels close together. A molecule with a small gap was tried at other total moments. Other methods began from r²SCAN+rVV10's moments, and on a slab kept an open shell's total. The lowest state is given, and that search can miss a lower one. The values in HSE06-D3(BJ), rev-vdW-DF2 and RPBE are such single points on r²SCAN+rVV10's structures, and not those methods' own minima or saddles. RPBE has no dispersion term, so can put a state that dispersion binds, as it does a large adsorbed molecule, far too high. Short launches in RPBE start each run, seed its spins, and print the charges of r²SCAN+rVV10's orbitals, which they then hold still. Their energies and forces, of which VASP can warn, aren't used. HSE06's exact exchange is on VASP's coarser grid (PRECFOCK = Fast), which by an estimate puts about 1% of such cases off by 0.02 to 0.05 eV, or over 10% of a small value.", "search": "Paths were searched with the potential PET-MAD (PET-MAD-S 1.6, learned from r²SCAN without spin), with D3(BJ) added. From 2 choices of reacting atoms it relaxed 96 poses with the bonds half made, tried to climb from 2 of them to saddles, and drove the bonds from 10 other starts, and found 12 paths, repeats included. 4 of the lowest paths were then tried in DFT. The record gives one that runs downhill from the gas if there is one, and otherwise the lowest, preferring those without side reactions. Each saddle has a negative curvature in DFT, and was followed down on both sides. A lower path, or another reaction altogether, may exist. Any barrier between the gas and the path's start wasn't searched for in DFT. Beside those counts, a second search from 22 new starts, with another learned potential, offered DFT two further paths. The lowest product was also sought by a second search, from new starts.", "clusters": "A value “on a cluster” is the slab's in HSE06-D3(BJ), plus the named method's less HSE06-D3(BJ)'s on H13I3Si6, which is cut from each structure around the reacting atoms, with H on its 11 cut bonds. A gas is its own cluster. Those runs are PySCF's, all-electron and scalar-relativistic (X2C), with density fitting and no counterpoise correction. The functionals are in x2c-TZVPPall with added diffuse functions, and the VV10 and rVV10 terms are evaluated on densities that were converged without them. Whatever the cluster leaves out, such as most of a molecule's binding by dispersion, stays the hybrid's. As a test of the cut, the change from r²SCAN+rVV10 to HSE06-D3(BJ) in the barrier differs by 0.04 eV between cluster and slab, or 3% of that value. In six steps of deposition, ωB97M-V's values on a cluster lay a mean 0.07 eV (6%) from its values on the whole slab in our DFT code, mostly binding more, and 0.19 eV (25%) for one adsorption.", "zero_point_terms": "They are harmonic, from the vibrations of 11 atoms at and around the reacting bonds, with all the others held. DFT's are from central differences of 0.03 Å, which soften the turning of an X–H, so that a free H₂'s or HF's reads up to about 200i cm⁻¹. "}, "known_errors": ["Where 17 saddles from the same search were set against experiments, mostly for small molecules on silicon and metals, r²SCAN+rVV10's energy from the gas was off by 0.38 eV on average (70% of their mean size), and too low in 16. Against seven measured activation energies of eliminations from silanes, halodisilanes and germanes in the gas, r²SCAN+rVV10 with zero-point terms was off by 0.18 eV on average (8%), and missed our mark on the changes between like reactions (0.28 eV off, or about 100% of their mean size). On those molecules ωB97M-V (7%) and CCSD(T) (5%) met our marks. The highest step of one atom's removal didn't predict the measured activation energies of eight whole etches of Si and SiO₂, and missed our mark. Three of those, all by halogens or their atoms, had a stage for which no path to a stable product was found, and the other five were off by 0.8 eV on average (about 80%). These checks, and any counts of repeated searches, are from calculations in our DFT code, another code. The quickest 26 of 28 steps that were searched afresh in both codes had the same sort of outcome, though in one a search found only a part of the path. Their r²SCAN+rVV10 barriers and other energies differed by a mean 0.018 eV (under 2%), and by at most 0.05 eV but for two reaction energies (0.13 and 0.28 eV), whose searches probably found different products. The other 2 weren't compared.", "In a random 44 steps with a whole barrier, a harder search from another seed moved that by a mean 0.04 eV (3%), and lowered no highest saddle by over 0.05 eV, but in two it found only a barrier 0.3 or 0.5 eV (5 or 48%) higher. Of eight with a partial or stray path, it lowered one by 1.05 eV (75% of those barriers' mean). Of 11 with no barrier, it gave a saddle in one. ", "Energies are electronic ones, extrapolated to no smearing, with no zero-point, thermal or entropy terms and no spin–orbit coupling. They hold for this slab and coverage, and the slab's size wasn't varied for this case.", "A surface that earlier steps prepared may not be in its lowest form. "], "doubts": ["This is the flat monohydride, whereas a wafer that was last cleaned in HF is rougher and richer in H."], "reacting_bonds": {"mechanism_searched": "The reacting Si atom gains I, and the Si atom from which it parts gains H.", "site_and_mechanism": "directly", "bonds_to_form": ["Si49–I83", "Si41–H84"], "bonds_to_break": ["I83–H84", "Si49–Si41"]}, "outcome": "One saddle was found on the path.", "values": [{"quantity": "barrier", "definition": "The energy of the saddle less that of the path's start.", "eV": {"r²SCAN+rVV10": 1.27, "HSE06-D3(BJ)": 1.33, "rev-vdW-DF2": 1.15, "RPBE": 1.67, "ωB97M-V on a cluster": 1.44}, "agreement": "The slab's 3 methods with dispersion span 0.18 eV, or 14% of r²SCAN+rVV10's value.", "zero_point_term_to_add_eV": {"r²SCAN+rVV10": -0.03}}, {"quantity": "saddle's energy from the gas", "definition": "The energy of the saddle less that of the reactants apart. It's negative where the saddle lies below the gas's level.", "eV": {"r²SCAN+rVV10": 1.08, "HSE06-D3(BJ)": 1.03, "rev-vdW-DF2": 0.91, "RPBE": 1.7, "ωB97M-V on a cluster": 1.22}, "agreement": "The slab's 3 methods with dispersion agree on the sign, and span 0.17 eV, or 16% of r²SCAN+rVV10's value. RPBE, without dispersion, has the same sign as r²SCAN+rVV10.", "zero_point_term_to_add_eV": {"r²SCAN+rVV10": -0.01}}, {"quantity": "reverse barrier", "definition": "The energy of the saddle less that of the path's end.", "eV": {"r²SCAN+rVV10": 1.66, "HSE06-D3(BJ)": 1.6, "rev-vdW-DF2": 1.49, "RPBE": 1.84, "ωB97M-V on a cluster": 1.84}, "agreement": "The slab's 3 methods with dispersion span 0.17 eV, or 10% of r²SCAN+rVV10's value.", "zero_point_term_to_add_eV": {"r²SCAN+rVV10": -0.09}}, {"quantity": "largest rise", "definition": "Each method's own largest rise from one state to a later one, between the reactants and the products, among the states that it calculated. In r²SCAN+rVV10 it's from the path's start to the saddle.", "eV": {"r²SCAN+rVV10": 1.27, "HSE06-D3(BJ)": 1.33, "rev-vdW-DF2": 1.15, "RPBE": 1.7, "ωB97M-V on a cluster": 1.44}, "agreement": "The slab's 3 methods with dispersion span 0.18 eV, or 14% of r²SCAN+rVV10's value.", "zero_point_term_to_add_eV": {"r²SCAN+rVV10": -0.03}}, {"quantity": "adsorption energy", "definition": "The energy of the path's start less that of the reactants apart. It's negative where the gas binds, before it reacts. Only places near the reacting sites were searched.", "eV": {"r²SCAN+rVV10": -0.19, "HSE06-D3(BJ)": -0.29, "rev-vdW-DF2": -0.24, "RPBE": 0.03, "ωB97M-V on a cluster": -0.22}, "agreement": "The slab's 3 methods with dispersion agree on the sign, and span 0.10 eV, or 53% of r²SCAN+rVV10's value.", "zero_point_term_to_add_eV": {"r²SCAN+rVV10": 0.02}}, {"quantity": "reaction energy", "definition": "The energy of the path's end less that of the reactants apart. It's negative where the step releases energy. The product is the minimum in which this path ends, and may not be the lowest.", "eV": {"r²SCAN+rVV10": -0.59, "HSE06-D3(BJ)": -0.57, "rev-vdW-DF2": -0.58, "RPBE": -0.14, "ωB97M-V on a cluster": -0.62}, "agreement": "The slab's 3 methods with dispersion agree on the sign, and span 0.02 eV, or 3% of r²SCAN+rVV10's value. RPBE, without dispersion, has the same sign as r²SCAN+rVV10.", "zero_point_term_to_add_eV": {"r²SCAN+rVV10": 0.08}}], "rate_constants": {"about": "log₁₀ of rates in s⁻¹ over one saddle at one site, by harmonic transition-state theory. Each takes its method's energies, and r²SCAN+rVV10's quantum vibrations of the atoms that the zero-point terms cover, with those under 50 cm⁻¹ raised to that. The spread is that of the methods with dispersion. It isn't the whole error, since tunnelling, other paths, anharmonic motion and the other atoms' entropy are left out. None is given where a barrier is too low for the theory, or from a molecule that the method binds by under 3kT. They haven't been checked against measurements, and aren't rates of growth or etching.", "tables": [{"of": "From the gas over the saddle. It's for a free site and an ideal gas at 1 Torr, and holds while adsorbed molecules mostly desorb again. None is given where they would mostly fill the site.", "rates": [{"celsius": 25, "log10_per_second": {"r²SCAN+rVV10": -15.5, "HSE06-D3(BJ)": -14.7, "rev-vdW-DF2": -12.7, "RPBE": -26.1, "ωB97M-V on a cluster": -17.9}, "spread_in_decades": 5.2}, {"celsius": 250, "log10_per_second": {"r²SCAN+rVV10": -7.6, "HSE06-D3(BJ)": -7.2, "rev-vdW-DF2": -6.0, "RPBE": -13.6, "ωB97M-V on a cluster": -9.0}, "spread_in_decades": 3.0}, {"celsius": 600, "log10_per_second": {"r²SCAN+rVV10": -3.3, "HSE06-D3(BJ)": -3.0, "rev-vdW-DF2": -2.3, "RPBE": -6.9, "ωB97M-V on a cluster": -4.1}, "spread_in_decades": 1.8}]}, {"of": "From the path's start over the saddle. The molecule can desorb instead, so this doesn't rank gases by how readily they react.", "rates": [{"celsius": 25, "log10_per_second": {"r²SCAN+rVV10": -8.7, "HSE06-D3(BJ)": -9.7, "rev-vdW-DF2": -6.7, "RPBE": null, "ωB97M-V on a cluster": -11.6}, "spread_in_decades": 4.9}, {"celsius": 250, "log10_per_second": {"r²SCAN+rVV10": 0.2, "HSE06-D3(BJ)": -0.3, "rev-vdW-DF2": 1.4, "RPBE": null, "ωB97M-V on a cluster": -1.4}, "spread_in_decades": 2.8}, {"celsius": 600, "log10_per_second": {"r²SCAN+rVV10": null, "HSE06-D3(BJ)": 4.7, "rev-vdW-DF2": null, "RPBE": null, "ωB97M-V on a cluster": null}}]}, {"of": "Backwards from the path's end over the saddle.", "rates": [{"celsius": 25, "log10_per_second": {"r²SCAN+rVV10": -13.7, "HSE06-D3(BJ)": -12.7, "rev-vdW-DF2": -10.8, "RPBE": -16.7, "ωB97M-V on a cluster": -16.7}, "spread_in_decades": 5.9}, {"celsius": 250, "log10_per_second": {"r²SCAN+rVV10": -2.1, "HSE06-D3(BJ)": -1.5, "rev-vdW-DF2": -0.4, "RPBE": -3.8, "ωB97M-V on a cluster": -3.8}, "spread_in_decades": 3.4}, {"celsius": 600, "log10_per_second": {"r²SCAN+rVV10": 4.2, "HSE06-D3(BJ)": 4.5, "rev-vdW-DF2": 5.2, "RPBE": 3.1, "ωB97M-V on a cluster": 3.2}, "spread_in_decades": 2.0}]}]}, "notes": ["A separate search over sites and conformers found no product of this equation alone that lies more than 0.05 eV below this path's."], "states": {"about": "All of these are r²SCAN+rVV10's, unless a key names another method. An atom's number is its place in the cell, and a bonded neighbour is any atom within about 1.3 times the sum of the covalent radii, which at a saddle can be a mere contact. Energies count from the surface before the step, with any arriving gas far away. An imaginary wavenumber is from DFT's curvature along a direction that the optimiser's model gave, so its size is roughly a lower limit. Stiff vibrations are the harmonic ones above 1300 cm⁻¹, of the atoms around the reacting bonds alone. A slab's gap and edges are those of the whole thin slab at its k-points, surface states and underside included, so they aren't the material's own. Those points omit Γ, so they can overstate even the slab's gap, and serve only to compare states. Where a molecule has no bound empty level, its LUMO is a state of its box. The dipole is the whole cell's, and is positive where its positive end is on top. Bader's charges are left out where their basins were doubtful, and on a slab with covalent bonds between like atoms, where their signs can mislead. Hirshfeld's are on another scale, and are usually several times smaller. ", "in_order": [{"state": "the surface before the step", "is": "a minimum", "lengths_Å": {"Si49–Si41": 2.35}, "stiff_vibrations_per_cm": [2163], "bonded_neighbours_Å": {"Si41": "Si49 2.35, Si50 2.36, Si37 2.36, Si34 2.38", "Si49": "Si48 2.35, Si41 2.35, I80 2.46, I81 2.48"}, "hirshfeld_charges_e": {"Si41": -0.01, "Si49": 0.1}, "gap_eV": {"r²SCAN+rVV10": 1.73, "HSE06-D3(BJ)": 2.17}, "band_edges_from_the_vacuum_eV": {"r²SCAN+rVV10": {"highest_filled": -5.34, "lowest_empty": -3.6}, "HSE06-D3(BJ)": {"highest_filled": -5.59, "lowest_empty": -3.43}}, "dipole_e_Å": -0.02}, {"state": "the arriving gas", "is": "a molecule of HI", "lengths_Å": {"I83–H84": 1.61}, "stiff_vibrations_per_cm": [2345], "bonded_neighbours_Å": {"I83": "H84 1.61", "H84": "I83 1.61"}, "hirshfeld_charges_e": {"I83": -0.04, "H84": 0.04}, "homo_lumo_gap_eV": {"r²SCAN+rVV10": 5.61, "HSE06-D3(BJ)": 6.2}}, {"state": "the path's start", "is": "a minimum", "energy_eV": -0.19, "lengths_Å": {"Si49–I83": 5.35, "Si41–H84": 4.54, "I83–H84": 1.63, "Si49–Si41": 2.36}, "stiff_vibrations_per_cm": [2174, 2186], "bonded_neighbours_Å": {"Si41": "Si49 2.36, Si50 2.36, Si34 2.37, Si37 2.38", "Si49": "Si48 2.35, Si41 2.36, I81 2.48, I80 2.48", "I83": "H84 1.63", "H84": "I83 1.63"}, "hirshfeld_charges_e": {"Si41": -0.01, "Si49": 0.1, "I83": -0.03, "H84": 0.01}, "gap_eV": {"r²SCAN+rVV10": 1.74, "HSE06-D3(BJ)": 2.17}, "dipole_e_Å": -0.13}, {"state": "the saddle", "is": "a saddle", "energy_eV": 1.08, "lengths_Å": {"Si49–I83": 3.55, "Si41–H84": 1.8, "I83–H84": 2.4, "Si49–Si41": 2.91}, "angles_deg": {"H84–I83–Si49": 23, "Si41–Si49–I83": 69, "I83–H84–Si41": 122, "Si49–Si41–H84": 31}, "imaginary_wavenumber_per_cm": 319, "stiff_vibrations_per_cm": [1362, 2230], "bonded_neighbours_Å": {"Si41": "H84 1.80, Si50 2.36, Si34 2.36, Si37 2.38, Si49 2.91", "Si49": "H84 1.65, Si48 2.35, Si41 2.91, I81 2.43, I80 2.46", "I83": "none", "H84": "Si49 1.65, Si41 1.80"}, "hirshfeld_charges_e": {"Si41": 0.09, "Si49": 0.16, "I83": -0.21, "H84": -0.06}, "gap_eV": {"r²SCAN+rVV10": 1.03, "HSE06-D3(BJ)": 1.41}, "dipole_e_Å": -0.33}, {"state": "the path's end", "is": "a minimum", "energy_eV": -0.59, "lengths_Å": {"Si49–I83": 2.48, "Si41–H84": 1.49, "I83–H84": 2.98, "Si49–Si41": 4.16}, "stiff_vibrations_per_cm": [2172, 2177], "bonded_neighbours_Å": {"Si41": "H84 1.49, Si37 2.33, Si50 2.33, Si34 2.34", "Si49": "Si48 2.45, I80 2.46, I83 2.48, I81 2.49", "I83": "Si49 2.48", "H84": "Si41 1.49"}, "hirshfeld_charges_e": {"Si41": 0.04, "Si49": 0.16, "I83": 0.02, "H84": -0.1}, "gap_eV": {"r²SCAN+rVV10": 1.79, "HSE06-D3(BJ)": 2.22}, "dipole_e_Å": -0.12}]}, "structures": {"about": "Positions in Å of the reacting groups and the atoms that hold them, with the vacuum along +z. The minima and saddles are r²SCAN+rVV10's. The slab is periodic in its plane, so two bonded atoms may be printed a cell apart.", "the path's start": "Si34 2.69 8.20 12.46; Si37 5.37 5.39 12.34; Si41 4.10 6.81 13.76; Si48 1.42 3.98 13.72; Si49 2.76 5.37 15.06; Si50 5.94 7.68 14.96; I80 1.04 6.24 16.63; I81 4.27 4.45 16.79; I83 3.62 9.02 18.88; H84 2.79 7.97 17.95", "the saddle": "Si34 2.68 8.23 12.48; Si37 5.35 5.36 12.36; Si41 4.17 6.90 13.74; Si48 1.39 4.01 13.69; Si49 2.37 5.31 15.38; Si50 6.03 7.64 14.99; I80 0.42 5.61 16.84; I81 4.12 4.49 16.86; I83 2.96 8.50 16.82; H84 3.03 6.80 15.13", "the path's end": "Si34 2.70 8.17 12.40; Si37 5.45 5.42 12.18; Si41 4.15 6.76 13.57; Si48 1.31 3.96 13.98; Si49 1.70 4.76 16.27; Si50 5.87 7.67 14.85; I80 -0.59 5.03 17.13; I81 2.69 3.06 17.79; I83 2.74 6.90 16.97; H84 3.32 5.75 14.28"}, "run_times": ["search for the lowest product with the learned potential PET-MAD and D3(BJ), 2 runs (82 to 84 atoms): 244 to 351 s each on 16 vCPUs (AMD EPYC).", "relaxations with the learned potential PET-MAD and D3(BJ) (82 atoms): 111 s on 8 vCPUs (AMD EPYC).", "search for the step's paths with the learned potential PET-MAD and D3(BJ) (84 atoms): 2,051 s on 16 vCPUs (AMD EPYC).", "starts for a second search with the learned potential PET-MAD and D3(BJ) (84 atoms): 169 s on 8 vCPUs (AMD EPYC).", "searches for saddles and their ends with a learned potential, and not DFT (84 atoms): 50 s on one shared H100.", "single points on a second search's paths with the learned potential PET-MAD and D3(BJ) (84 atoms): 50 s on 4 vCPUs (AMD EPYC).", "first guesses at the step's saddles with the learned potential PET-MAD and D3(BJ) (84 atoms): 232 s on 16 vCPUs (AMD EPYC).", "relaxations with a learned potential, and not DFT (84 atoms): 33 s on one shared H100.", "checks of the proposed structures with the learned potential PET-MAD and D3(BJ) (84 atoms): 14 s on 8 vCPUs (Intel Xeon).", "single points of a molecule or a capped cluster in HSE06-D3(BJ), ωB97M-V, r²SCAN+rVV10, in a triple-zeta basis, in PySCF, 2 runs (2 to 20 atoms): 15 to 274 s each on 8 vCPUs (AMD EPYC, Intel Xeon).", "single points of a molecule or a capped cluster in HSE06-D3(BJ), ωB97M-V, r²SCAN+rVV10, in a triple-zeta basis, in PySCF, 3 runs (22 atoms): 300 to 436 s each on 16 vCPUs (AMD EPYC)."]}